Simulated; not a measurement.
{"formula": "Mn3Sb", "space_group": "Pm-3m", "property": "magnetocrystalline anisotropy and orbital moments", "method": {"name": "r²SCAN with spin–orbit coupling, in the projected form, by second variation, summed by tetrahedra, without the spins' canting", "program": "dft", "known_error": "On 20 ferromagnetic metals in our tests, given their measured structures and orders, it had the measured easy direction for 16 and the anisotropy constant within a factor of two for 10, but another order can reverse its sign. r²SCAN has no unique form for spins that can tilt. On 60 random magnets with small cells, in the DFT code but with smearing, older PAW data and coarser k-meshes, the spin–orbit part in its multicollinear form, which we trust less, differed from the projected form's by a median of 21%, and had the other sign for 6."}, "notes": ["The anisotropy is for 0 K, and includes the dipolar energy. We haven't tested the orbital moments against measurements.", "The remaining notes are on the crystal's structure and ground state.", "r²SCAN can give a metal moments that are too large, or that the real one lacks, and can choose the wrong order.", "r²SCAN's large moments on Mn made several metals' volumes over 5% too large in our tests."], "caution": "The crystal's structure or ground state is in some doubt; see the notes after the results.", "values": {"anisotropy_constant_MJ_per_m3": -0.21, "anisotropy_energy_meV_per_magnetic_atom": -0.028, "easy_plane_at_right_angles_to": "c", "direction_is_clear_of_the_k_point_error": true, "field_that_turns_it_out_of_the_plane_T": 0.91, "spin_magnetisation_T": 0.57, "orbital_moments_μB": {"spins along c": {"Mn": 0.025, "Sb": 0.001}, "spins along a": {"Mn": 0.016, "Sb": 0.003}}}, "structure": {"cell": {"a": 4.022}, "sites": [["Mn", "3c", 0, 0.5, 0.5], ["Sb", "1a", 0, 0, 0]], "relaxed_in": "r²SCAN", "starting_structure": "a calculated one from the Materials Project"}, "ground_state": {"method": "r²SCAN", "program": "dft", "energy_above_hull_meV_per_atom": 57, "magnetic_order": "ferrimagnetic"}, "notes_on_the_results": {"notes": ["In the calculated order, spins are opposed in 2/3 of the Mn–Mn pairs at 2.84 Å and in none at 4.02 Å. The real crystal's pattern can be another.", "Spin–orbit coupling is added to the collinear state by second variation. In r²SCAN the spin moments within atomic spheres are Mn 3.61 and −4.00 μB.", "The spins lie in the plane at right angles to c. Along c they cost 0.0279 meV per magnetic atom more, so K = −0.206 MJ/m³, to within about 0.014 from the k-points and how they are summed. The order has less symmetry than the crystal, and these directions are for one of its domains.", "In meV per magnetic atom, the energy along a less that along c is made of +0.073 from spin–orbit coupling in second variation with smearing, +0.001 from removing the smearing and −0.102 from the dipolar fields between the atoms (without a sample's shape). Half the change in each element's spin–orbit energy is Mn +0.110, Sb −0.036. That splits what two elements cause together equally between them, and would add up to the first part if second order were exact.", "Orbital moments are means over a site's atoms, projected on orthogonalised (Löwdin) atomic orbitals, in second variation, and positive where parallel to the atom's spin.", "As a magnet it has no easy axis, and so no magnetic hardness.", "The dipolar part is summed over the spin density of the run without spin–orbit coupling. It leaves out each atom's field on itself, taking an atom to be all the points that lie nearest to it. With touching spheres as the atoms, it would be −0.100 meV per magnetic atom, in place of −0.102.", "In its projected form, r²SCAN sees the spin density only along the direction that is being tested, so a tilt of the spins away from that direction has no exchange field. Symmetry lets the spins cant when they lie along some of these directions. The projected form leaves out the energy of that canting, which can exceed the whole anisotropy, and reverse its sign.", "The finest k-mesh has 5,488 points. The directions' energies are summed on it by tetrahedra, which have no smearing but converge more slowly with the k-mesh. The density, the spin and orbital moments and the elements' shares have a Gaussian smearing of 0.1 eV. The PAW data and the cutoff, of 528 eV, are the defaults of the DFT code.", "The remaining notes are on the crystal's structure and ground state.", "The crystal lies 57 meV per atom above another structure of this formula, one built by analogy with a form of Mn₃As, in space group Cmcm.", "A non-collinear magnetic order, of which none was calculated, is likely to be lower.", "In its magnetic order, a distortion strains the crystal by up to 1.5%, which is averaged out in the structure that is given."]}, "run_times": {"this_property": ["r²SCAN single point (4 atoms, 686 k-points, spin-polarised): 10 s on 4 vCPUs (Intel Xeon).", "NumPy and SciPy, dipolar sum over the spin density: 2 s on 4 vCPUs (Intel Xeon).", "r²SCAN single point with force-theorem magnetic anisotropy, continued from the converged state (4 atoms, 686 k-points, 5,488-point k-mesh for the non-self-consistent bands, spin-polarised): 75 s on 4 vCPUs (Intel Xeon).", "Together these used 5.8 vCPU-minutes."]}}